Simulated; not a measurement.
{"material": "ZrO2 with S on 1.56% of the anion sites, stress-free", "series": ["Fluorite oxides with 1 S on anion sites, in a cell of 32 formula units, stress-free: the host changes", "ZrO2 with n S on anion sites, in a cell of 32 formula units, stress-free: the number n changes"], "method": "Plane-wave PAW DFT in our DFT code, with static nuclei, in a neutral periodic cell of 32 formula units, Zr32O63S. Structures were searched with the learned potential PET-MAD, which also proposed the steps, and relaxed on r²SCAN+rVV10's forces at the k-point (¼, ¼, ¼). Values in r²SCAN, PBEsol and LDA are each relaxed again in that functional, on its own lattice, and HSE06's are single points on the r²SCAN+rVV10 structures. Energies, gaps and charges are taken on four k-points that include Γ, after a search for lower electronic states, which also tries spin in the main method, and in the others if the gap is narrow. A gap is between the last filled and the first empty level there, a defect's included. The smooth cutoff is centred at 570 eV, or 510 eV in HSE06. The cell's edges are free and its angles held. The polar phase's long axis is a, its polar and spacer layers alternate along b, and its polar axis is c. Space groups are those of the pure oxides. The starting state was tested for a plateau by relaxing its atoms further, towards 0.001 eV/Å, and then its cell if they moved, and any fall of over 0.5 meV per formula unit was kept. The reversed states and any minimum on a route weren't tested so. Coordinations are Hoppe's effective ones, with their weighted bond lengths. The dopants' and vacancies' sites aren't searched again in the reversed state, so it can differ in energy. Uniform reversal is a climbing elastic band on which the rows of anions along c are held in step, as is the ions' net shift along a and b. The atoms are otherwise free. A barrier is its top over the starting state. That top wasn't tested for a second unstable direction, so a lower way may lie beside it. The polarisation is half the charge that a reversal moves along c, by Berry phases. Those phases, and the images' and the reversed state's energies, are at (¼, ¼, ¼). The steepest slope is the field along c at which the band's own path would run downhill throughout. Nothing is relaxed in a field, so it only estimates the intrinsic coercive field. Real films switch by nuclei and moving walls, at lower fields. The free path holds no atoms, and its barrier depends on the cell's size. It was searched with PET-MAD, on which its way between the saddles rests. The other methods have only the saddle that is highest in the main one.", "known_errors": ["The checks against measurements give mean differences, for r²SCAN+rVV10 unless another method is named. Our marks were set beforehand. A value's is in brackets, and changes between compositions or stresses have to be within 50% of their size, with 80% going the right way.", "The polarisation by the tetragonal route, against spontaneous ones inferred from Y-doped HfO2 films: 12% off on 3 values (mark 20%). This met our marks.", "That polarisation, against √3 times the remanent one of (111) HfO2 films with Ce, Y or Zr: 2.1 times as large on 5 values (mark 20%); the changes are 46% off; 2 of 2 go the right way. This missed our marks. A remanent value counts only the part of a film that is polar and switches.", "The steepest slope of a uniform reversal's energy against its polarisation, on the route where it's least, against the coercive fields along c of (111) HfO2 films with Ce, Y or Zr: 7.7 times as large on 5 values (mark 50%). This missed our marks. Films switch by nuclei and moving walls.", "Barriers have no measured values. Other dopants weren't checked, nor the effects of vacancies or strain.", "VASP's r²SCAN+rVV10 differs by 4% on 22 barriers (of 74 meV per formula unit on average).", "In undoped crystals, on 24 barriers (of 106 meV per formula unit on average), the differences from the RPA are 5% for r²SCAN+rVV10, 7% for r²SCAN, 5% for PBEsol, 9% for LDA and 12% for HSE06.", "The free path is searched twice, the second time harder, and the lower sound one is kept. ", "Our DFT code warns that the Berry phases' mesh is coarse, but 2×2×4 k-points changed 15 polarisations by 0.3% at most.", "Another quasi-random arrangement of the dopants changed 48 uniform barriers by 11% on average, and 37 meV per formula unit at most."], "doubts": ["Some of these results are doubtful; see the notes after them."], "starting_state": {"r²SCAN+rVV10": {"a_b_c_A": [5.288, 5.079, 5.09], "volume_per_cation_site_A3": 34.18, "by_element": {"Zr": {"coordination": 6.7, "bond_A": 2.151, "bader_charge_e": 2.68}, "O": {"coordination": 3.4, "bond_A": 2.148, "bader_charge_e": -1.34}, "S": {"coordination": 3.3, "bond_A": 2.453, "bader_charge_e": -1.12}}, "mean_anion_shifts_from_fluorite_A": {"tetragonal_along_a": 0.364, "polar_along_c": 0.305, "antipolar_along_c": 0.3}}, "gap_eV": {"r²SCAN+rVV10": 3.57, "HSE06": 4.49}}, "uniform_reversal": {"by the tetragonal structure": {"motion": "The threefold oxygens go back through their fluorite sites, and the same layers end polar.", "barrier_meV_per_formula_unit": {"r²SCAN+rVV10": 50.6, "r²SCAN": 50.0, "PBEsol": 49.3, "LDA": 46.9, "HSE06": 50.7}, "polarisation_uC_per_cm2": {"r²SCAN+rVV10": 56.1, "r²SCAN": 54.0, "PBEsol": 56.9, "LDA": 58.9}, "steepest_slope_as_a_field_there_and_back_MV_per_cm": {"r²SCAN+rVV10": [10.6, 10.6], "r²SCAN": [9.5, 9.3], "PBEsol": [11.0, 11.0], "LDA": [11.1, 11.2]}, "reversed_state's_energy_meV_per_formula_unit": {"r²SCAN+rVV10": 0.1, "r²SCAN": 0.1, "PBEsol": 0.1, "LDA": 0.1}, "r²SCAN+rVV10": {"band": "It began as a straight one by the undistorted tetragonal structure, since a band by way of the relaxed tetragonal minimum was higher.", "anions'_mean_travel_against_the_cations_A": 0.609, "effective_charge_of_an_anion_over_that_travel_e": -1.96, "images": {"charge_switched_uC_per_cm2": [0.0, 7.7, 15.4, 24.2, 36.0, 48.5, 56.1, 64.5, 76.8, 88.1, 96.8, 104.5, 112.1], "energy_meV_per_formula_unit": [0.0, 7.7, 24.5, 41.8, 49.7, 47.9, 50.5, 47.9, 49.6, 41.4, 24.5, 7.7, 0.1], "largest_force_left_eV_per_A": 0.04}}, "top": {"r²SCAN+rVV10": {"a_b_c_A": [5.242, 5.106, 5.105], "volume_per_cation_site_A3": 34.16, "by_element": {"Zr": {"coordination": 6.4, "bond_A": 2.15, "bader_charge_e": 2.69}, "O": {"coordination": 3.2, "bond_A": 2.148, "bader_charge_e": -1.35}, "S": {"coordination": 3.8, "bond_A": 2.448, "bader_charge_e": -1.13}}, "mean_anion_shifts_from_fluorite_A": {"tetragonal_along_a": 0.282, "polar_along_c": 0.0, "antipolar_along_c": 0.0}}, "gap_eV": {"r²SCAN+rVV10": 3.68, "HSE06": 4.64}}}, "with the layers changing roles": {"motion": "The spacer layers turn polar as the polar ones turn into spacers. Halfway is the Pbcn structure, or the tetragonal one where the antipolar shift vanishes.", "barrier_meV_per_formula_unit": {"r²SCAN+rVV10": 54.8, "r²SCAN": 49.3, "PBEsol": 53.1, "LDA": 54.2, "HSE06": 49.0}, "HSE06_along_the_band": {"about": "The r²SCAN+rVV10 top is image 7, where the start is 0. HSE06 was run on each inner image whose r²SCAN+rVV10 energy over the start is positive and exceeds 80% of HSE06's at that top, and its highest counts as its top. Its own path wasn't relaxed.", "energy_by_image_meV_per_formula_unit": {"4": 44.9, "5": 44.9, "6": 49.0, "7": 48.6, "8": 48.6, "9": 41.5, "10": 30.1}}, "polarisation_uC_per_cm2": {"r²SCAN+rVV10": 53.0, "r²SCAN": 50.5, "PBEsol": 53.8, "LDA": 56.2}, "steepest_slope_as_a_field_there_and_back_MV_per_cm": {"r²SCAN+rVV10": [10.3, 7.9], "PBEsol": [10.6, 8.4], "LDA": [11.2, 8.9]}, "reversed_state's_energy_meV_per_formula_unit": {"r²SCAN+rVV10": 22.2, "r²SCAN": 18.6, "PBEsol": 20.1, "LDA": 23.6}, "no_field": "In r²SCAN the band takes another way, or is too irregular for one.", "antipolar_shift_near_halfway_A": {"r²SCAN+rVV10": 0.05, "r²SCAN": 0.04, "PBEsol": 0.03, "LDA": 0.01}, "r²SCAN+rVV10": {"anions'_mean_travel_against_the_cations_A": 0.575, "effective_charge_of_an_anion_over_that_travel_e": -1.97, "images": {"charge_switched_uC_per_cm2": [0.0, 6.7, 13.4, 20.9, 34.9, 47.8, 71.4, 70.6, 70.5, 82.5, 90.6, 97.8, 101.9, 105.7, 105.9], "energy_meV_per_formula_unit": [0.0, 6.1, 20.0, 35.4, 48.9, 47.0, 53.9, 54.8, 54.8, 51.5, 40.8, 28.9, 24.1, 22.3, 22.2], "largest_force_left_eV_per_A": 0.07}}, "top": {"r²SCAN+rVV10": {"a_b_c_A": [5.287, 5.11, 5.115], "volume_per_cation_site_A3": 34.54, "by_element": {"Zr": {"coordination": 6.1, "bond_A": 2.137, "bader_charge_e": 2.68}, "O": {"coordination": 3.1, "bond_A": 2.136, "bader_charge_e": -1.34}, "S": {"coordination": 3.9, "bond_A": 2.479, "bader_charge_e": -1.15}}, "mean_anion_shifts_from_fluorite_A": {"tetragonal_along_a": 0.317, "polar_along_c": -0.073, "antipolar_along_c": 0.088}}, "gap_eV": {"r²SCAN+rVV10": 3.92, "HSE06": 4.86}}}, "across the cation planes": {"motion": "The threefold oxygens go on through a plane of cations, by the Pbcm structure. That moves charge the opposite way to the other two routes.", "barrier_meV_per_formula_unit": {"r²SCAN+rVV10": 112.7, "r²SCAN": 124.1, "PBEsol": 117.9, "LDA": 115.2, "HSE06": 143.1}, "polarisation_uC_per_cm2": {"r²SCAN+rVV10": 63.2, "r²SCAN": 64.7, "PBEsol": 63.0, "LDA": 62.8}, "steepest_slope_as_a_field_there_and_back_MV_per_cm": {"r²SCAN+rVV10": [12.4, 12.4], "r²SCAN": [13.2, 13.2], "PBEsol": [13.1, 13.1], "LDA": [13.2, 13.2]}, "reversed_state's_energy_meV_per_formula_unit": {"r²SCAN+rVV10": 0.1, "r²SCAN": 0.1, "PBEsol": 0.1, "LDA": 0.1}, "r²SCAN+rVV10": {"anions'_mean_travel_against_the_cations_A": 0.663, "effective_charge_of_an_anion_over_that_travel_e": -2.03, "images": {"charge_switched_uC_per_cm2": [0.0, 8.4, 19.0, 32.3, 47.4, 63.2, 79.6, 95.0, 108.0, 118.2, 126.5], "energy_meV_per_formula_unit": [0.0, 7.5, 30.6, 65.7, 99.1, 112.7, 98.1, 63.5, 29.6, 7.3, 0.1], "largest_force_left_eV_per_A": 0.04}}, "top": {"r²SCAN+rVV10": {"a_b_c_A": [5.316, 5.028, 5.001], "volume_per_cation_site_A3": 33.42, "by_element": {"Zr": {"coordination": 6.1, "bond_A": 2.131, "bader_charge_e": 2.67}, "O": {"coordination": 3.1, "bond_A": 2.117, "bader_charge_e": -1.34}, "S": {"coordination": 3.7, "bond_A": 2.518, "bader_charge_e": -1.17}}, "mean_anion_shifts_from_fluorite_A": {"tetragonal_along_a": 0.373, "polar_along_c": 0.625, "antipolar_along_c": 0.625}}, "gap_eV": {"r²SCAN+rVV10": 3.68, "HSE06": 4.6}}}}, "easiest_uniform_route": {"r²SCAN+rVV10": "by the tetragonal structure", "r²SCAN": "with the layers changing roles or by the tetragonal structure (within 2 meV)", "PBEsol": "by the tetragonal structure", "LDA": "by the tetragonal structure", "HSE06": "with the layers changing roles or by the tetragonal structure (within 2 meV)"}, "lowest_free_path_found": {"search": "PET-MAD relaxed 14 paths, towards 3 reversed states. The one that was kept, by its r²SCAN+rVV10 top, began as the route by the tetragonal structure, taken as a moving front. It has 2 high summits in PET-MAD, of which r²SCAN+rVV10 refined 1.", "barrier_meV_per_formula_unit": {"r²SCAN+rVV10": 43.6, "r²SCAN": 41.1, "PBEsol": 41.8, "LDA": 34.8, "HSE06": 42.1}, "note": "Its rows of oxygen are in step at its top, as at a saddle of uniform reversal, though a single atom can lead the motion there. That top is lower than the bands above found.", "r²SCAN+rVV10": {"barrier_eV_per_cell": 1.4, "rows_of_oxygen_at_the_top": {"under a fifth of the way": 0, "on their way": 8, "over four fifths of the way": 0}}, "top": {"r²SCAN+rVV10": {"a_b_c_A": [5.248, 5.108, 5.108], "volume_per_cation_site_A3": 34.24, "by_element": {"Zr": {"coordination": 6.3, "bond_A": 2.146, "bader_charge_e": 2.69}, "O": {"coordination": 3.2, "bond_A": 2.145, "bader_charge_e": -1.35}, "S": {"coordination": 3.8, "bond_A": 2.473, "bader_charge_e": -1.14}}, "mean_anion_shifts_from_fluorite_A": {"tetragonal_along_a": 0.291, "polar_along_c": 0.028, "antipolar_along_c": -0.001}}, "gap_eV": {"r²SCAN+rVV10": 3.72, "HSE06": 4.66}}}, "changes": {"from": "ZrO2, stress-free", "the barrier to uniform reversal by the tetragonal structure, in meV per formula unit": {"r²SCAN+rVV10": 8.4, "r²SCAN": 9.2, "PBEsol": 7.8, "LDA": 7.9, "HSE06": 9.6, "methods_agree_on_the_sign": "yes"}, "the barrier to uniform reversal with the layers changing roles, in meV per formula unit": "Not compared, as the two cases' bands pass by different structures halfway.", "the barrier to uniform reversal across the cation planes, in meV per formula unit": {"r²SCAN+rVV10": -16.4, "r²SCAN": -18.3, "PBEsol": -16.9, "LDA": -15.5, "HSE06": -20.7, "methods_agree_on_the_sign": "yes"}, "the barrier on the lowest free path found, in meV per formula unit": {"r²SCAN+rVV10": 1.4, "r²SCAN": 0.3, "PBEsol": 0.2, "LDA": -3.5, "HSE06": 1.2, "methods_agree_on_the_sign": "too close to tell"}, "the polarisation that reverses by the tetragonal structure, in μC/cm²": {"r²SCAN+rVV10": 2.4, "r²SCAN": 2.3, "PBEsol": 2.4, "LDA": 2.5, "methods_agree_on_the_sign": "yes"}, "the polarisation that reverses across the cation planes, in μC/cm²": {"r²SCAN+rVV10": -3.3, "r²SCAN": -3.1, "PBEsol": -3.2, "LDA": -3.3, "methods_agree_on_the_sign": "yes"}}, "r²SCAN+rVV10_structure_at_the_top_by_the_tetragonal_structure": {"cell_A": [[10.485, 0.0, 0.0], [0.0, 10.212, 0.0], [0.0, 0.0, 10.21]], "fractional_positions": {"Zr": "0.0024 0.9979 0.0193; 0.0017 0.9986 0.5198; 0.0075 0.2458 0.2728; 0.0006 0.2499 0.7666; 0.0074 0.5029 0.0171; 0.0005 0.4987 0.5234; 0.0024 0.7508 0.2706; 0.0018 0.7501 0.7701; 0.2504 0.9994 0.2716; 0.2522 0.9991 0.7684; 0.2482 0.2498 0.0193; 0.2520 0.2481 0.5203; 0.2482 0.4990 0.2708; 0.2520 0.5006 0.7698; 0.2504 0.7493 0.0185; 0.2522 0.7497 0.5216; 0.4960 0.9963 0.0228; 0.5040 0.0026 0.5168; 0.4962 0.2506 0.2687; 0.4983 0.2515 0.7671; 0.4961 0.4982 0.0212; 0.4983 0.4973 0.5228; 0.4960 0.7525 0.2671; 0.5039 0.7462 0.7731; 0.7539 0.0017 0.2681; 0.7469 0.9939 0.7651; 0.7355 0.2269 0.9996; 0.7541 0.2507 0.5167; 0.7355 0.5219 0.2903; 0.7541 0.4980 0.7732; 0.7539 0.7471 0.0219; 0.7470 0.7549 0.5248", "O": "0.1511 0.1244 0.1457; 0.1030 0.1176 0.3950; 0.1523 0.1237 0.6441; 0.0958 0.1287 0.8956; 0.1006 0.3743 0.1449; 0.1520 0.3685 0.3933; 0.1009 0.3743 0.6450; 0.1519 0.3802 0.8967; 0.1510 0.6243 0.1442; 0.0958 0.6199 0.3941; 0.1523 0.6250 0.6458; 0.1030 0.6310 0.8948; 0.0993 0.8743 0.1449; 0.1527 0.8704 0.3943; 0.0988 0.8743 0.6449; 0.1527 0.8783 0.8956; 0.3980 0.1239 0.1447; 0.3500 0.1250 0.3946; 0.4017 0.1248 0.6428; 0.3457 0.1233 0.8946; 0.3424 0.3744 0.1450; 0.3992 0.3757 0.3954; 0.3491 0.3744 0.6450; 0.3992 0.3731 0.8944; 0.3979 0.6249 0.1452; 0.3457 0.6255 0.3953; 0.4017 0.6239 0.6470; 0.3500 0.6238 0.8953; 0.3479 0.8744 0.1450; 0.4015 0.8775 0.3943; 0.3496 0.8744 0.6450; 0.4014 0.8713 0.8956; 0.6459 0.1186 0.1391; 0.6004 0.1296 0.3921; 0.6526 0.1230 0.6414; 0.5930 0.1164 0.8885; 0.5826 0.3744 0.1449; 0.6478 0.3823 0.4007; 0.5963 0.3744 0.6449; 0.6477 0.3665 0.8892; 0.6458 0.6303 0.1508; 0.5930 0.6324 0.4013; 0.6525 0.6258 0.6486; 0.6003 0.6191 0.8977; 0.5956 0.8744 0.1450; 0.6522 0.8798 0.3970; 0.5985 0.8744 0.6449; 0.6522 0.8691 0.8930; 0.9033 0.1145 0.1460; 0.8509 0.1254 0.3925; 0.9022 0.1258 0.6399; 0.8481 0.1184 0.8866; 0.9054 0.3701 0.4060; 0.8459 0.3745 0.6449; 0.9053 0.3786 0.8839; 0.9032 0.6342 0.1439; 0.8481 0.6303 0.4033; 0.9022 0.6230 0.6499; 0.8509 0.6233 0.8974; 0.8458 0.8744 0.1450; 0.9020 0.8770 0.3941; 0.8502 0.8744 0.6450; 0.9019 0.8717 0.8958", "S": "0.8400 0.3743 0.1450"}}, "notes_on_the_results": {"doubts": ["The free path reaches the same state as the route by the tetragonal structure over a lower top whose rows are also in step, so that band's barrier may be only an upper bound. The rest of the free path needn't be uniform, though.", "A force of 0.07 eV/Å is left in the top of the route with the layers changing roles.", "In r²SCAN+rVV10 the band with the layers changing roles turns sharply at its highest image, which thus wasn't climbing when the band ended. So that barrier is only that image's height, and may be no saddle's."]}, "run_times": ["tighter r²SCAN+rVV10 relaxations of the phases in our DFT code, 4 runs (96 atoms): 54 to 81 s each on 8 vCPUs (AMD EPYC 9755).", "one route's r²SCAN+rVV10 relaxations and elastic bands in our DFT code, with starts and steps from PET-MAD, 4 runs (96 atoms): 563 to 1,362 s each on 8 vCPUs (AMD EPYC 9755).", "a search for paths with PET-MAD, and its r²SCAN+rVV10 saddles in our DFT code, 2 runs (96 atoms): 901 to 2,291 s each on 16 vCPUs (Intel Xeon 6975P-C, Intel Xeon Platinum 8488C).", "r²SCAN+rVV10 single points in our DFT code, with a search for lower electronic states and Bader charges (96 atoms): 1,790 s on 8 vCPUs (AMD EPYC 9755).", "the phases, bands and saddle relaxed again in r²SCAN, in our DFT code, with steps from PET-MAD (96 atoms): 2,289 s on 8 vCPUs (AMD EPYC 9755).", "tighter r²SCAN relaxations of the phases in our DFT code (96 atoms): 227 s on 8 vCPUs (AMD EPYC 9755).", "r²SCAN single points in our DFT code, with a search for lower electronic states (96 atoms): 815 s on 8 vCPUs (AMD EPYC 9755).", "the phases, bands and saddle relaxed again in PBEsol, in our DFT code, with steps from PET-MAD (96 atoms): 1,254 s on 8 vCPUs (AMD EPYC 9755).", "tighter PBEsol relaxations of the phases in our DFT code (96 atoms): 234 s on 8 vCPUs (AMD EPYC 9755).", "PBEsol single points in our DFT code, with a search for lower electronic states (96 atoms): 124 s on 8 vCPUs (AMD EPYC 9755).", "the phases, bands and saddle relaxed again in LDA, in our DFT code, with steps from PET-MAD (96 atoms): 1,463 s on 8 vCPUs (AMD EPYC 9755).", "tighter LDA relaxations of the phases in our DFT code (96 atoms): 111 s on 8 vCPUs (AMD EPYC 9755).", "LDA single points in our DFT code, with a search for lower electronic states (96 atoms): 166 s on 8 vCPUs (AMD EPYC 9755).", "HSE06 single points in our DFT code, with a search for lower electronic states, 2 runs (96 atoms): 50 to 54 s each on one H100.", "r²SCAN+rVV10 single points in our DFT code, with a search for lower electronic states and Berry phases (96 atoms): 1,736 s on 8 vCPUs (AMD EPYC 9755).", "r²SCAN single points in our DFT code, with a search for lower electronic states and Berry phases (96 atoms): 1,808 s on 8 vCPUs (AMD EPYC 9755).", "PBEsol single points in our DFT code, with a search for lower electronic states and Berry phases (96 atoms): 615 s on 8 vCPUs (AMD EPYC 9755).", "LDA single points in our DFT code, with a search for lower electronic states and Berry phases (96 atoms): 500 s on 8 vCPUs (AMD EPYC 9755)."]}